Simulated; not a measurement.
{"material": "amorphous Al₅₇Si₂₆B₁₇ oxide", "family": "silicate glasses and oxynitrides", "design": {"base": "Al", "second": "B", "second_percent": 17, "third": "Si", "third_percent": 26, "fourth": null, "fourth_percent": 0, "nitrogen": 0}, "nominal_atomic_percent": {"Al": 21.67, "B": 6.46, "O": 61.98, "Si": 9.89}, "method": "One cell of this glass, which learned potentials quenched from the melt and DFT then relaxed. One cell's values scatter about the glass's. Springs kept the hot anions from pairing. So fast a quench leaves more disorder than a real glass has, and the composition may really crystallise or unmix. VASP then calculated the cells in r²SCAN+rVV10 at one k-point, without spin. A cell counts as relaxed if no force is over 0.15 eV/Å. A learned potential proposes how the ions follow a strain or a field, and directions in which it slides are pinned. That can leave one cell's modulus a fifth too high. The moduli are Voigt's averages, an upper bound. Neighbours are counted within 1.32 times the cation's usual distance to its three nearest anions, and their means are over the cations. The mean bond length averages each kind of bond's median. The formation energy is from the elements' crystals and molecules, whose runs had their own cutoff and k-meshes, with no correction. The electrons' responses are plain r²SCAN's. The spectrum is of independent electrons on a finer mesh, with the empty bands raised by HSE06's shift. Tauc's line is fitted where α is 30,000 to 200,000 per cm, and no gap is given where it ends well below the cells' lowest transitions. The index is at 633 nm, from ε∞ in a finite field, with that spectrum's dispersion.", "check_against_measurements": {"summary": "Against measurements on dense films and bulk glasses of oxides and oxynitrides, this method's mean error, and its root-mean-square error in a change, were: density 1% low and 5% (45 cases); Young's modulus 18% low and 21% (29 cases); index 1% high and 3% (34 cases); dielectric constant κ 3% low and 37% (76 cases); Tauc gap 13% low and 23% (31 cases, and 1 with no value). Over amorphous materials of all sorts, they were 1% high and 2% for 50 bond lengths, and 1% high and 13% for 53 coordination numbers. No formation energy or thermal conductivity was compared.", "properties": {"density": {"bar": "met", "least_change_taken_as_resolved": "12%"}, "Young's modulus": {"bar": "missed, with an error in a change of 21% (23% among films), against a bar of 11% and 64% for predicting no change", "least_change_taken_as_resolved": "26%"}, "refractive index": {"bar": "missed, with an error in a change of 4.1% among films, against a bar of 3.5% and 19% for predicting no change", "least_change_taken_as_resolved": "7%"}, "dielectric constant κ": {"bar": "missed, with an error in a change of 37% (45% among films), against a bar of 15% and 90% for predicting no change", "least_change_taken_as_resolved": "57%"}, "Tauc gap": {"bar": "missed, with an error in a change of 23%, against a bar of 9% and 39% for predicting no change", "least_change_taken_as_resolved": "26%"}, "mean bond length": {"bar": "missed, with an error in a change of 2.7% among films, against a bar of 2% and 22% for predicting no change", "least_change_taken_as_resolved": "4%"}, "mean coordination number": {"bar": "missed, with an error in a change of 13% (15% among films), against a bar of 10% and 69% for predicting no change", "least_change_taken_as_resolved": "17%"}}}, "atoms_in_the_cell": {"Al": 22, "B": 6, "O": 62, "Si": 10}, "density_g_per_cm3": 2.771, "youngs_modulus_gpa": 120.397, "mean_coordination": 4.289, "mean_bond_length_angstrom": 1.73, "formation_energy_ev_per_atom": -3.019, "bulk_modulus_gpa": 86.238, "shear_modulus_gpa": 47.501, "failures": [], "structure_from_the_learned_potential": {"cubic_cell_side_angstrom": 10.513, "positions_angstrom": {"Al": [[1.265, 6.536, 5.359], [3.899, 5.393, 3.774], [7.539, 9.655, 5.939], [6.135, 9.388, 1.552], [4.765, 4.245, 8.715], [6.937, 4.885, 4.408], [8.652, 7.499, 4.604], [3.449, 2.446, 2.848], [8.298, 3.01, 2.802], [10.482, 9.615, 4.502], [4.001, 8.947, 7.437], [5.361, 1.881, 0.408], [8.052, 8.085, 8.533], [3.175, 8.266, 4.333], [5.68, 7.17, 5.671], [5.789, 4.448, 1.3], [4.443, 3.075, 5.47], [6.733, 2.229, 6.32], [6.343, 6.765, 10.237], [1.219, 0.499, 7.683], [6.499, 10.132, 9.261], [0.237, 1.55, 1.864]], "B": [[0.433, 8.392, 8.835], [0.548, 3.121, 3.539], [2.795, 5.014, 7.366], [1.869, 9.737, 5.745], [2.205, 0.142, 3.349], [0.534, 10.167, 10.506]], "O": [[7.593, 5.767, 6.047], [9.165, 4.389, 1.98], [2.435, 9.603, 7.02], [9.718, 8.255, 8.385], [9.156, 9.112, 5.533], [8.508, 3.93, 4.541], [3.736, 4.072, 7.003], [5.606, 0.128, 0.346], [6.712, 0.589, 5.354], [4.325, 5.651, 2.089], [7.101, 5.808, 0.998], [5.382, 5.928, 4.506], [2.809, 6.912, 0.425], [3.032, 5.333, 8.74], [10.331, 9.251, 0.719], [8.255, 1.972, 6.962], [4.494, 2.957, 1.492], [1.522, 2.821, 2.596], [5.321, 7.813, 0.961], [6.375, 4.09, 7.934], [5.494, 6.468, 7.265], [0.826, 0.054, 3.19], [4.995, 1.89, 6.78], [7.85, 9.16, 1.728], [7.977, 6.315, 3.451], [6.662, 4.113, 2.813], [5.637, 9.993, 3.106], [0.08, 1.707, 8.015], [7.557, 6.38, 8.706], [4.652, 2.413, 9.303], [3.869, 7.876, 8.763], [9.761, 8.43, 3.309], [1.283, 7.351, 8.902], [4.704, 1.746, 4.14], [2.977, 0.769, 2.494], [9.345, 6.958, 1.246], [3.451, 3.772, 4.157], [2.662, 1.434, 7.946], [2.668, 6.499, 4.313], [10.032, 6.219, 5.212], [4.307, 8.309, 5.774], [0.78, 0.104, 5.873], [9.826, 4.062, 6.896], [7.226, 9.378, 7.632], [3.466, 8.212, 2.639], [5.247, 5.253, 10.115], [0.607, 4.054, 4.534], [8.894, 3.221, 9.249], [6.962, 8.477, 9.86], [0.949, 0.819, 0.429], [6.794, 2.935, 0.393], [9.979, 2.271, 3.371], [4.861, 10.359, 8.281], [7.653, 0.907, 9.515], [0.873, 9.745, 9.162], [9.108, 1.913, 1.104], [6.997, 8.175, 5.128], [6.127, 3.564, 5.377], [7.235, 1.594, 3.048], [2.757, 10.066, 4.556], [1.34, 8.379, 5.174], [1.863, 5.655, 6.699]], "Si": [[9.288, 8.503, 1.718], [6.055, 0.853, 3.808], [2.764, 6.889, 9.342], [9.749, 4.535, 5.356], [3.945, 7.162, 1.544], [6.836, 5.56, 7.465], [4.208, 1.372, 8.096], [8.436, 5.788, 1.938], [8.183, 2.219, 10.311], [9.415, 2.725, 7.783]]}}, "structure_relaxed_by_dft": {"cubic_cell_side_angstrom": 10.499, "positions_angstrom": {"Al": [[1.264, 6.556, 5.348], [3.899, 5.39, 3.776], [7.532, 9.654, 5.931], [6.116, 9.368, 1.551], [4.745, 4.235, 8.722], [6.93, 4.875, 4.416], [8.655, 7.51, 4.589], [3.442, 2.444, 2.844], [8.283, 3.002, 2.82], [10.472, 9.629, 4.482], [4.0, 8.94, 7.429], [5.342, 1.878, 0.413], [8.031, 8.064, 8.501], [3.175, 8.268, 4.322], [5.672, 7.167, 5.668], [5.788, 4.443, 1.301], [4.42, 3.067, 5.467], [6.713, 2.229, 6.316], [6.34, 6.749, 10.229], [1.214, 0.491, 7.673], [6.489, 10.117, 9.247], [0.236, 1.529, 1.867]], "B": [[0.42, 8.372, 8.803], [0.543, 3.115, 3.548], [2.79, 5.013, 7.344], [1.886, 9.759, 5.721], [2.227, 0.142, 3.304], [0.537, 10.152, 10.477]], "O": [[7.596, 5.723, 6.049], [9.166, 4.366, 1.984], [2.442, 9.602, 6.999], [9.695, 8.253, 8.328], [9.146, 9.135, 5.509], [8.499, 3.915, 4.544], [3.724, 4.062, 6.979], [5.596, 0.128, 0.355], [6.693, 0.591, 5.35], [4.334, 5.648, 2.096], [7.099, 5.801, 1.003], [5.381, 5.922, 4.509], [2.795, 6.874, 0.43], [3.035, 5.317, 8.726], [10.305, 9.233, 0.69], [8.24, 1.985, 6.948], [4.491, 2.966, 1.497], [1.527, 2.799, 2.612], [5.309, 7.801, 0.953], [6.345, 4.072, 7.928], [5.504, 6.472, 7.262], [0.839, 0.064, 3.158], [4.982, 1.884, 6.778], [7.829, 9.126, 1.714], [7.979, 6.305, 3.458], [6.675, 4.11, 2.812], [5.627, 9.951, 3.118], [0.059, 1.679, 8.024], [7.556, 6.354, 8.709], [4.64, 2.412, 9.3], [3.837, 7.865, 8.747], [9.753, 8.432, 3.296], [1.254, 7.32, 8.908], [4.678, 1.733, 4.135], [3.005, 0.764, 2.448], [9.354, 6.933, 1.256], [3.448, 3.771, 4.146], [2.645, 1.439, 7.942], [2.672, 6.496, 4.311], [10.016, 6.23, 5.214], [4.303, 8.304, 5.765], [0.788, 0.137, 5.849], [9.834, 4.058, 6.904], [7.207, 9.375, 7.616], [3.44, 8.206, 2.625], [5.239, 5.246, 10.112], [0.598, 4.059, 4.535], [8.877, 3.225, 9.247], [6.941, 8.456, 9.832], [0.958, 0.815, 0.428], [6.78, 2.929, 0.397], [9.96, 2.26, 3.377], [4.848, 10.344, 8.286], [7.645, 0.902, 9.502], [0.871, 9.726, 9.132], [9.102, 1.894, 1.107], [7.004, 8.153, 5.139], [6.106, 3.552, 5.361], [7.216, 1.58, 3.038], [2.77, 10.075, 4.53], [1.344, 8.387, 5.139], [1.867, 5.683, 6.691]], "Si": [[9.28, 8.486, 1.704], [6.034, 0.84, 3.807], [2.742, 6.868, 9.332], [9.729, 4.543, 5.368], [3.933, 7.149, 1.539], [6.834, 5.536, 7.467], [4.193, 1.37, 8.093], [8.434, 5.768, 1.944], [8.171, 2.213, 10.307], [9.402, 2.721, 7.784]]}}, "run_times": ["melt and quench on the learned potential PET-MAD-S 1.6 (with VASP's single points, to correct its pressure), 4 runs (97 to 100 atoms): 5,065 to 5,860 s each on 4 vCPUs (AMD EPYC).", "r²SCAN+rVV10 relaxation in VASP, 6 runs (97 to 100 atoms): 258 to 508 s each on 16 vCPUs (AMD EPYC, Intel Xeon).", "r²SCAN response to a field in VASP, 4 runs (97 to 100 atoms): 470 to 639 s each on 16 vCPUs (AMD EPYC, Intel Xeon).", "r²SCAN+rVV10 force constants in VASP, 4 runs (97 to 100 atoms): 321 to 713 s each on 16 vCPUs (AMD EPYC, Intel Xeon).", "r²SCAN+rVV10 elastic constants in VASP, 6 runs (97 to 100 atoms): 513 to 1,744 s each on 16 vCPUs (AMD EPYC, Intel Xeon).", "HSE06 levels in VASP, 4 runs (97 to 100 atoms): 80 to 131 s each on 16 vCPUs (Intel Xeon).", "r²SCAN optical spectrum in VASP, 4 runs (97 to 100 atoms): 368 to 590 s each on 16 vCPUs (AMD EPYC).", "melt and quench on the learned potential PET-MAD-S 1.6, 2 runs (100 atoms): 4,096 to 7,008 s each on 4 vCPUs (AMD EPYC)."]}